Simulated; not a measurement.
{"material": "amorphous Al₅₇Ti₂₉Hf₁₄ oxide", "nominal_atomic_percent": {"Al": 20.99, "Hf": 5.16, "O": 63.17, "Ti": 10.68}, "how_its_cells_were_made": "The learned potential PET-MAD-S 1.6 cooled 6 melts of about 101 atoms (starting temperature 3100 to 3600 K) at 69 to 79 K/ps, with its pressure corrected to DFT's, to 45% of their starting temperature, and then to 300 K in a few ps. VASP, in r²SCAN+rVV10 without spin, then relaxed each glass's atoms and volume at 0 K. Springs kept the hot anions from pairing. So fast a quench leaves more disorder than a real glass has, and the composition may really crystallise or unmix.", "cell": "Number 6 of 6. One cell's values scatter about the glass's.", "atoms_in_the_cell": {"Al": 22, "Hf": 5, "O": 65, "Ti": 11}, "structure": {"method": "A learned potential's quench, last relaxed in r²SCAN+rVV10 by our DFT code.", "cubic_cell_side_angstrom": 10.503, "positions_angstrom": {"Al": [[7.66, 1.38, 6.66], [4.73, 0.33, 2.22], [2.77, 2.48, 5.76], [3.11, 9.81, 10.13], [0.54, 4.32, 10.13], [2.53, 4.76, 4.12], [3.64, 2.92, 1.71], [1.92, 1.45, 3.11], [9.16, 6.2, 8.93], [5.11, 4.55, 9.89], [7.6, 6.92, 3.55], [6.61, 2.07, 2.43], [1.89, 1.53, 8.59], [9.51, 0.64, 8.7], [10.49, 0.47, 5.9], [4.43, 6.95, 3.31], [10.41, 9.34, 3.12], [0.96, 1.49, 0.49], [2.87, 5.73, 0.65], [10.5, 6.03, 5.07], [1.2, 7.49, 9.66], [8.1, 8.87, 7.68]], "Hf": [[8.51, 8.58, 0.48], [10.2, 5.99, 2.17], [5.06, 7.29, 8.15], [2.19, 5.0, 7.61], [7.84, 3.24, 9.71]], "O": [[1.41, 2.85, 9.82], [2.31, 6.13, 9.54], [9.69, 10.14, 4.49], [4.14, 5.54, 4.33], [1.08, 6.57, 6.32], [1.68, 0.28, 9.89], [6.42, 0.28, 2.66], [1.24, 5.1, 1.08], [2.82, 3.25, 3.28], [2.51, 2.78, 7.51], [2.09, 8.45, 0.28], [0.31, 1.87, 2.21], [8.29, 1.92, 8.27], [9.46, 4.81, 5.76], [9.41, 2.01, 5.74], [5.05, 1.95, 1.55], [9.8, 1.4, 10.34], [3.9, 4.32, 0.71], [7.22, 8.5, 4.22], [6.58, 8.52, 0.69], [3.9, 8.95, 6.26], [1.54, 1.41, 4.92], [8.82, 10.33, 6.96], [1.53, 10.1, 2.93], [1.41, 9.44, 5.67], [8.7, 7.15, 7.35], [0.26, 5.15, 8.58], [5.99, 6.68, 2.6], [8.32, 6.78, 1.8], [8.81, 9.52, 9.23], [5.86, 3.06, 9.17], [7.72, 6.96, 9.72], [10.11, 7.1, 10.29], [3.38, 6.67, 7.23], [4.53, 3.22, 5.98], [7.09, 5.64, 4.78], [4.96, 6.43, 9.99], [3.6, 8.49, 3.73], [0.5, 0.9, 7.64], [6.31, 8.87, 7.62], [8.24, 2.07, 3.34], [1.09, 5.63, 3.73], [6.08, 5.92, 7.12], [8.23, 4.76, 8.33], [9.4, 6.89, 4.01], [4.05, 9.04, 8.85], [7.04, 0.6, 5.21], [2.52, 1.63, 1.39], [9.03, 9.63, 2.09], [9.45, 4.14, 0.37], [7.61, 2.35, 1.0], [0.67, 7.87, 2.39], [6.67, 4.78, 0.26], [3.77, 1.04, 8.74], [3.86, 9.71, 1.23], [2.09, 4.19, 5.69], [5.93, 1.18, 7.42], [4.01, 4.4, 8.46], [5.97, 3.43, 3.46], [7.22, 3.42, 5.96], [3.27, 6.78, 1.98], [1.21, 8.45, 8.23], [3.62, 0.83, 6.23], [9.4, 4.22, 3.05], [3.69, 0.72, 3.6]], "Ti": [[9.25, 2.74, 1.88], [8.72, 3.33, 4.81], [2.06, 8.05, 6.76], [5.67, 4.31, 4.9], [4.72, 10.27, 7.47], [6.52, 6.64, 0.69], [7.75, 10.17, 3.91], [4.6, 2.59, 7.85], [3.04, 10.07, 4.94], [2.45, 8.57, 2.12], [7.79, 5.52, 6.68]]}}, "density": {"method": "The volume that VASP's r²SCAN+rVV10 gave after the learned potential's quench.", "known_error": "It was 4% from the measured density (root mean square) in 45 oxide glasses and dense films.", "g_per_cm3": 4.38}, "thermal_conductivity": {"method": "Calculated by the harmonic theory of Allen and Feldman, in r²SCAN+rVV10 without spin, by our plane-wave PAW DFT code. That relaxed the cell's atoms again at its volume, to 0.003 eV/Å, and found its force constants by perturbation theory, at 500 eV and Γ. They were interpolated to 4×4×4 wavevectors, with the long-ranged forces of the Born charges. A mode's diffusivity sums its couplings to the others by the heat flux, and we gave that sum's delta function a Gaussian's standard deviation of 1.3 meV, which is four spacings of the lower half of the modes. The modes have Bose–Einstein statistics, and the structure is frozen at every temperature. Anharmonicity, the long free paths of sound waves, any electrons' heat and a film's interfaces are left out.", "known_error": "It usually reads low, and it failed its check on films. For about 55 bulk oxide glasses at room temperature, it gave a median 0.8 of the measured value, and 0.65 to 1.1 for eight in ten. About a quarter of those were measured as diffusivities, which we multiplied by our own heat capacities. For 19 oxide and nitride films the median was 0.8 too, but that range was 0.5 to 1.6, and it predicted the changes between one laboratory's films no better than assuming none. In–Zn and In–Ga–Zn oxides read 0.45 to 0.75, and no oxide of Hf or Zr could be checked. Other temperatures are nearly unchecked, and the cold values can be much lower still, as Si₃N₄'s was at 100 K.", "cautions": ["Some of these results are doubtful; see the notes after them."], "at_300_k_w_per_m_k": 1.17, "along_x_y_and_z_at_300_k_w_per_m_k": [1.15, 1.15, 1.19], "by_temperature_w_per_m_k": {"100 K": 0.484, "150 K": 0.731, "200 K": 0.921, "250 K": 1.06, "300 K": 1.17, "400 K": 1.3, "500 K": 1.38, "600 K": 1.43}, "notes_on_the_results": {"cautions": ["In this cell, some interpolated modes away from Γ are imaginary, and are left out."]}}, "dielectric_response": {"method": "Perturbation theory in r²SCAN+rVV10 by our DFT code, on a shifted 2×2×2 mesh, with the ions' part from the harmonic modes at Γ. One soft mode can dominate that part in a cell.", "known_error": "These weren't themselves checked against measurements. In 356 oxide cells both constants were a median 2% above those of a method in VASP, whose static constant erred by about 25% against measured oxides. That one was 1.6 to 1.8 times too high for five of nine films with much La or Zr, and only 0.4 to 0.6 of the four highest measured constants, those of Nb₂O₅, SrTa₂O₆, LaLuO₃ and a bismuth borate.", "electronic_dielectric_constant": 3.77, "static_dielectric_constant": 15.1, "mean_born_charges_e": {"Al": 3.01, "Hf": 4.92, "O": -2.14, "Ti": 4.37}}, "run_times": ["r²SCAN+rVV10 relaxation, perturbation theory with a field and Allen–Feldman sums in our DFT code (103 atoms): 552 s on 16 vCPUs (AMD EPYC)."]}